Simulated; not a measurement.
{"material": "amorphous Ta₅₇Ti₄₃ oxide", "nominal_atomic_percent": {"O": 69.56, "Ta": 17.35, "Ti": 13.09}, "how_its_cells_were_made": "The learned potential PET-MAD-S 1.6 cooled 6 melts of about 101 atoms (starting temperature 4100 to 4300 K) at 90 to 94 K/ps, with its pressure corrected to DFT's, to 45% of their starting temperature, and then to 300 K in a few ps. VASP, in r²SCAN+rVV10 without spin, then relaxed each glass's atoms and volume at 0 K. Springs kept the hot anions from pairing. So fast a quench leaves more disorder than a real glass has, and the composition may really crystallise or unmix.", "cells": 6, "density": {"method": "The volume that VASP's r²SCAN+rVV10 gave after the learned potential's quench.", "known_error": "It was 4% from the measured density (root mean square) in 45 oxide glasses and dense films.", "g_per_cm3": 6.31}, "thermal_conductivity": {"method": "Calculated by the harmonic theory of Allen and Feldman, in r²SCAN+rVV10 without spin, by our plane-wave PAW DFT code. That relaxed each cell's atoms again at its volume, to 0.003 eV/Å, and found its force constants by perturbation theory, at 500 eV and Γ. They were interpolated to 4×4×4 wavevectors, with the long-ranged forces of the Born charges. A mode's diffusivity sums its couplings to the others by the heat flux, and we gave that sum's delta function a Gaussian's standard deviation of 1.1 to 1.2 meV, which is four spacings of the lower half of the modes. The modes have Bose–Einstein statistics, and the structure is frozen at every temperature. Anharmonicity, the long free paths of sound waves, any electrons' heat and a film's interfaces are left out.", "known_error": "It usually reads low, and it failed its check on films. For about 55 bulk oxide glasses at room temperature, it gave a median 0.8 of the measured value, and 0.65 to 1.1 for eight in ten. About a quarter of those were measured as diffusivities, which we multiplied by our own heat capacities. For 19 oxide and nitride films the median was 0.8 too, but that range was 0.5 to 1.6, and it predicted the changes between one laboratory's films no better than assuming none. In–Zn and In–Ga–Zn oxides read 0.45 to 0.75, and no oxide of Hf or Zr could be checked. Other temperatures are nearly unchecked, and the cold values can be much lower still, as Si₃N₄'s was at 100 K.", "numerical_tests": "In tests on three to fourteen oxide cells each, other k-points, a higher cutoff or HSE06 moved the value at 300 K by under 2%. Twice the atoms moved Al₂O₃'s by 2%, and SiO₂'s by −1 ± 8%. VASP's force constants, with our own sum, agreed within 3% in two cells.", "cautions": ["Some of these results are doubtful; see the notes after them."], "at_300_k_w_per_m_k": 0.8, "its_standard_error_over_the_cells": 0.02, "by_cell_at_300_k_w_per_m_k": {"1": 0.725, "2": 0.802, "3": 0.898, "4": 0.753, "5": 0.806, "6": 0.814}, "thermal_diffusivity_at_300_k_mm2_per_s": 0.339, "by_temperature_w_per_m_k": {"100 K": 0.388, "150 K": 0.542, "200 K": 0.655, "250 K": 0.738, "300 K": 0.8, "400 K": 0.881, "500 K": 0.928, "600 K": 0.957}, "notes_on_the_results": {"cautions": ["In cells 2 and 4, some interpolated modes away from Γ are imaginary, and are left out."]}}, "minimum_thermal_conductivity": {"method": "Cahill and Pohl's formula, for comparison, with the speeds of sound from Voigt's averages of VASP's r²SCAN+rVV10 elastic constants. For those a learned potential proposed how the ions follow a strain.", "known_error": "For about 75 oxides and nitrides, the value at 300 K was a median 1.0 times the measured one, and 0.7 to 1.6 for eight in ten. Such cells' Young's moduli average about a fifth under the measured ones, so the speeds are probably a tenth low.", "longitudinal_and_transverse_speeds_km_per_s": [4.56, 2.41], "at_300_k_w_per_m_k": 0.87, "at_high_temperature_w_per_m_k": 0.95}, "thermodynamics": {"method": "Our harmonic sums over the same r²SCAN+rVV10 modes of our DFT code, at constant volume.", "known_error": "They weren't checked against measurements. They leave out anharmonicity, expansion, the glass transition and the configurational entropy.", "heat_capacity_j_per_g_k": {"100 K": 0.152, "150 K": 0.23, "200 K": 0.292, "250 K": 0.339, "300 K": 0.374, "400 K": 0.42, "500 K": 0.448, "600 K": 0.464}, "vibrational_entropy_at_300_k_j_per_k_and_mole_of_atoms": 19.2, "zero_point_energy_mev_per_atom": 72.9}, "vibrations": {"method": "Our sums over the same harmonic r²SCAN+rVV10 modes and Allen–Feldman diffusivities of our DFT code, with the cells pooled. A participation ratio is 1 where all atoms share a mode's energy equally.", "known_error": "They weren't checked against measurements. In four cells of various glasses, VASP's wavenumbers agreed within about 5 cm⁻¹ (root mean square). So small a cell describes the lowest band poorly, and overstates a localised mode's participation ratio.", "columns": ["per cent of the modes", "their mean diffusivity in mm²/s", "per cent of the conductivity at 300 K", "their mean participation ratio at Γ", "per cent of the infrared intensity at Γ, by the Born charges of every cell"], "by_wavenumber_per_cm": {"0 to 100": [9.3, 0.535, 19.9, 0.22, 0.8], "100 to 200": [16.3, 0.371, 23.3, 0.37, 4.5], "200 to 300": [16.9, 0.339, 20.5, 0.43, 12.4], "300 to 400": [14.3, 0.306, 14.1, 0.39, 14.8], "400 to 500": [13.0, 0.242, 8.8, 0.33, 15.4], "500 to 600": [9.1, 0.226, 4.8, 0.24, 18.0], "600 to 700": [8.9, 0.257, 4.3, 0.25, 20.2], "700 to 800": [3.8, 0.249, 1.5, 0.23, 8.0], "800 to 900": [4.5, 0.371, 2.0, 0.23, 3.8], "900 to 1000": [3.5, 0.247, 0.8, 0.14, 1.9], "1000 to 1100": [0.3, 0.047, 0.0, 0.07, 0.1]}}, "dielectric_response": {"method": "Perturbation theory in r²SCAN+rVV10 by our DFT code, on a shifted 2×2×2 mesh, with the ions' part from the harmonic modes at Γ. One soft mode can dominate that part in a cell, so these are medians over every cell.", "known_error": "These weren't themselves checked against measurements. In 356 oxide cells both constants were a median 2% above those of a method in VASP, whose static constant erred by about 25% against measured oxides. That one was 1.6 to 1.8 times too high for five of nine films with much La or Zr, and only 0.4 to 0.6 of the four highest measured constants, those of Nb₂O₅, SrTa₂O₆, LaLuO₃ and a bismuth borate.", "electronic_dielectric_constant": 4.77, "static_dielectric_constant": 24.8, "mean_born_charges_e": {"O": -2.59, "Ta": 6.38, "Ti": 5.15}}, "run_times": ["r²SCAN+rVV10 relaxation, perturbation theory with a field and Allen–Feldman sums in our DFT code, 6 runs (98 to 102 atoms): 521 to 734 s each on 16 vCPUs (AMD EPYC)."]}